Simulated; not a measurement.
{"formula": "YAl3N4", "space_group": "Cm", "property": "a dopant's or impurity's charge states, levels and formation energy", "of": {"defect": "interstitial Ti"}, "series": ["Guests between the atoms in YAl3N4 (Cm)", "Ti between the atoms in different crystals"], "results": {"r²SCAN": {"method": {"name": "r²SCAN supercell at one k-point, searched from several starting structures in PBEsol, corrected for its size, and set against HSE06's band edges", "program": "VASP 6.6.1 for the supercells and the alignment of the band edges, and our DFT code for the host's permittivities, gap in HSE06 and competing phases, with our own scripts for the search, the relaxations and the size correction", "known_error": "As it's run here, against 10 measured levels of interstitials (all in Si or Ge), this method was 0.08 eV off on average, or 7% of the gap (18% at worst), where guessing mid-gap is 27% off. Any that it didn't find in the gap (2) count as at its edge. That passed our mark. The tests of the method as it's run here weren't blind: the calculation, and our rules for which values count, were refined after results on those cases had been seen, though nothing was fitted to them. Formation energies were checked only for 8 interstitial 3d metals in Si, and were 0.43 eV (16%) from measured ones on average, and mostly too low.", "formation_energies": "They are VASP's, and aren't shifted to our DFT code's, since no repeat in that code gave one. Only one of the host's elements is set by our DFT code's formation energy of the host. VASP's PAW files here are lighter, and on 247 binary compounds such files' formation energies differed from our DFT code's by 2% on average, but by up to 0.6 eV an ion in oxides."}, "values": {"stable_charges": null, "transition_levels": null, "formation_energy_with_fermi_level_at_valence_band_top_eV": null, "formation_energy_with_fermi_level_in_mid_gap_eV": null}}, "HSE06": {"method": {"name": "HSE06 supercell at one k-point, with the atoms relaxed from where r²SCAN left them after a search in PBEsol, and corrected for its size", "program": "Our DFT code, after the semilocal runs in VASP 6.6.1, with our own scripts for the search, the relaxations and the size correction", "known_error": "As it's run here, against 9 measured levels of interstitials (all in Si or Ge), this method was 0.13 eV off on average, or 12% of the gap (28% at worst), where guessing mid-gap is 26% off. Any that it didn't find in the gap (2) count as at its edge. That missed our pass mark, since it lacked over a fifth of the levels. It gave no value for 1 more. The tests of the method as it's run here weren't blind: the calculation, and our rules for which values count, were refined after results on those cases had been seen, though nothing was fitted to them."}, "values": {"stable_charges": null, "transition_levels": null}}, "DD-RSH-CAM": {"method": {"name": "DD-RSH-CAM supercell at one k-point, with the atoms relaxed from where r²SCAN left them after a search in PBEsol, and corrected for its size", "program": "Our DFT code, after the semilocal runs in VASP 6.6.1, with our own scripts for the search, the relaxations and the size correction", "known_error": "As it's run here, against 9 measured levels of interstitials (all in Si or Ge), this method was 0.23 eV off on average, or 20% of the gap (54% at worst), and mostly too high, where guessing mid-gap is 26% off. Any that it didn't find in the gap (2) count as at its edge. That missed our pass mark, since it lacked over a fifth of the levels. It gave no value for 1 more. The tests of the method as it's run here weren't blind: the calculation, and our rules for which values count, were refined after results on those cases had been seen, though nothing was fitted to them."}, "values": {"stable_charges": null, "transition_levels": null}}}, "explaining_quantities": {"about": "These are for the first supercell, and the charges that came out stable, except those whose energy is only an estimate. Each functional relaxes from the last one's structure, and stops once it's predicted to gain under 8 meV more (16 in r²SCAN, after its first step), so distances may be a few hundredths of an Å off its own minimum, or still the last one's. One k-point can split bonds that should be equal, by as much as 6% for a soft centre in a narrow gap, and so a splitting of that size doesn't show a real distortion. A guest's move off its site may be false too. Orbitals are Kohn–Sham ones at the supercell's one k-point, which misses the band edges, and count from that functional's own valence-band top with no correction for the cell's charge, so they aren't transition levels. The nearest atoms needn't all be bonded.", "host_band_edges_on_r²SCAN's_structure_with_the_mean_potentials_aligned": {"r²SCAN": {"valence_band_top_eV": 0.0, "conduction_band_bottom_eV": 2.99}, "HSE06": {"valence_band_top_eV": -0.67, "conduction_band_bottom_eV": 3.04}}, "r²SCAN": {"moments_and_shares": "within VASP's atomic spheres", "by_charge": {"+4": {"is_settled": false, "nearest_atoms_Å": {"N": [1.89, 1.94, 1.94, 2.08]}, "largest_move_of_a_host_atom_Å": 1.94, "the_cell's_moment_μB": 0, "highest_filled_orbital": {"eV": -0.08, "percent_on_the_guest": 0}, "lowest_empty_orbital": {"eV": 2.56, "percent_on_the_guest": 65}}, "+3": {"is_settled": false, "nearest_atoms_Å": {"N": [1.91, 1.99, 2.06, 2.26]}, "largest_move_of_a_host_atom_Å": 1.89, "the_cell's_moment_μB": 1, "moment_on_the_guest_μB": 0.71, "highest_filled_orbital": {"eV": 2.04, "percent_on_the_guest": 74}, "lowest_empty_orbital": {"eV": 3.14, "percent_on_the_guest": 55}}, "+1": {"is_settled": false, "nearest_atoms_Å": {"N": [2.13, 2.16, 2.16, 2.26, 2.27], "Al": [2.42, 2.59, 2.59, 2.66, 2.66]}, "largest_move_of_a_host_atom_Å": 1.03, "the_cell's_moment_μB": 3, "highest_filled_orbital": {"eV": 2.27, "percent_on_the_guest": 72}, "lowest_empty_orbital": {"eV": 3.02, "percent_on_the_guest": 32}}, "0": {"is_settled": false, "nearest_atoms_Å": {"N": [2.14, 2.14, 2.2, 2.21, 2.28], "Al": [2.42, 2.44, 2.44]}, "largest_move_of_a_host_atom_Å": 0.75, "the_cell's_moment_μB": 0, "highest_filled_orbital": {"eV": 1.92, "percent_on_the_guest": 38}, "lowest_empty_orbital": {"eV": 2.96, "percent_on_the_guest": 40}}, "-1": {"is_settled": false, "nearest_atoms_Å": {"N": [2.12, 2.12, 2.26, 2.27, 2.28], "Al": [2.42, 2.43, 2.44]}, "largest_move_of_a_host_atom_Å": 0.73, "the_cell's_moment_μB": 1, "moment_on_the_guest_μB": 0.5, "highest_filled_orbital": {"eV": 2.59, "percent_on_the_guest": 38}, "lowest_empty_orbital": {"eV": 3.36, "percent_on_the_guest": 24}}}}, "HSE06": {"moments_and_shares": "Hirshfeld's and Voronoi's, in our DFT code", "by_charge": {"+4": {"is_settled": false, "nearest_atoms_Å": {"N": [1.92, 1.93, 2.06]}, "largest_move_of_a_host_atom_Å": 1.94, "the_cell's_moment_μB": 0, "highest_filled_orbital": {"eV": -0.08, "percent_on_the_guest": 0}, "lowest_empty_orbital": {"eV": 3.56, "percent_on_the_guest": 33}}, "+3": {"is_settled": false, "nearest_atoms_Å": {"N": [1.9, 1.98, 2.07, 2.27]}, "largest_move_of_a_host_atom_Å": 1.88, "the_cell's_moment_μB": 1, "moment_on_the_guest_μB": 0.76, "highest_filled_orbital": {"eV": 1.8, "percent_on_the_guest": 62}, "lowest_empty_orbital": {"eV": 4.06, "percent_on_the_guest": 15}}, "+1": {"is_settled": false, "nearest_atoms_Å": {"N": [2.12, 2.17, 2.17, 2.25, 2.25], "Al": [2.42, 2.59, 2.59]}, "largest_move_of_a_host_atom_Å": 1.03, "the_cell's_moment_μB": 3, "moment_on_the_guest_μB": 1.6, "highest_filled_orbital": {"eV": 2.44, "percent_on_the_guest": 54}, "lowest_empty_orbital": {"eV": 3.91}}, "-1": {"is_settled": false, "nearest_atoms_Å": {"N": [2.1, 2.11, 2.25, 2.26, 2.27], "Al": [2.42, 2.42, 2.45]}, "largest_move_of_a_host_atom_Å": 0.73, "the_cell's_moment_μB": 1, "moment_on_the_guest_μB": 0.5, "highest_filled_orbital": {"eV": 3.0, "percent_on_the_guest": 28}, "lowest_empty_orbital": {"eV": 4.22}}, "-3": {"is_settled": false, "nearest_atoms_Å": {"N": [2.09, 2.15, 2.19, 2.23, 2.35], "Al": [2.42, 2.57]}, "largest_move_of_a_host_atom_Å": 1.11, "the_cell's_moment_μB": 1, "moment_on_the_guest_μB": 0.89, "highest_filled_orbital": {"eV": 2.42}, "lowest_empty_orbital": {"eV": 3.89}}}}, "DD-RSH-CAM": {"moments_and_shares": "Hirshfeld's and Voronoi's, in our DFT code", "by_charge": {"+4": {"is_settled": false, "nearest_atoms_Å": {"N": [1.88, 1.91, 1.93, 2.05]}, "largest_move_of_a_host_atom_Å": 1.95, "the_cell's_moment_μB": 0, "highest_filled_orbital": {"eV": -0.08, "percent_on_the_guest": 0}, "lowest_empty_orbital": {"eV": 4.35, "percent_on_the_guest": 23}}, "+3": {"is_settled": false, "nearest_atoms_Å": {"N": [1.91, 1.99, 2.09, 2.28]}, "largest_move_of_a_host_atom_Å": 1.88, "the_cell's_moment_μB": 1, "moment_on_the_guest_μB": 0.82, "highest_filled_orbital": {"eV": 1.28, "percent_on_the_guest": 61}, "lowest_empty_orbital": {"eV": 4.73, "percent_on_the_guest": 8}}, "+1": {"is_settled": false, "nearest_atoms_Å": {"N": [2.13, 2.18, 2.19, 2.26, 2.26], "Al": [2.42, 2.58, 2.58, 2.66, 2.66]}, "largest_move_of_a_host_atom_Å": 1.02, "the_cell's_moment_μB": 3, "moment_on_the_guest_μB": 1.64, "highest_filled_orbital": {"eV": 2.35, "percent_on_the_guest": 44}, "lowest_empty_orbital": {"eV": 4.57, "percent_on_the_guest": 10}}, "-3": {"is_settled": false, "nearest_atoms_Å": {"N": [2.1, 2.16, 2.19, 2.24, 2.34], "Al": [2.41, 2.57]}, "largest_move_of_a_host_atom_Å": 1.12, "the_cell's_moment_μB": 1, "moment_on_the_guest_μB": 0.99, "highest_filled_orbital": {"eV": 2.62, "percent_on_the_guest": 9}, "lowest_empty_orbital": {"eV": 4.6, "percent_on_the_guest": 9}}}}}, "structure": {"host": {"relaxed_in": "r²SCAN", "relaxed_by": "our DFT code", "cell": {"a": 11.845, "b": 3.271, "c": 5.736, "beta": 118.34}, "sites": [["Y", "2a", 0, 0, 0], ["Al", "2a", 0.2359, 0, 0.8852], ["Al", "2a", 0.4979, 0, 0.4855], ["Al", "2a", 0.7508, 0, 0.414], ["N", "2a", 0.053, 0, 0.6809], ["N", "2a", 0.3036, 0, 0.2896], ["N", "2a", 0.5731, 0, 0.2669], ["N", "2a", 0.7878, 0, 0.784]], "starting_structure": "an ordered model of a disordered alloy, made by putting other elements into a structure from the Materials Project or the Crystallography Open Database and relaxing it with the learned potential PET-OMat"}, "defect_in_r²SCAN": {"supercell_vectors_Å": [[0.0, -9.812, 0.0], [9.133, 0.0, 5.029], [-8.634, -4.906, 5.067]], "the_16_nearest_atoms_from_the_guest_by_charge_Å": {"+4, not settled": [["N", -0.28, 1.59, -0.98], ["N", -0.43, -1.68, -0.87], ["N", 1.74, -0.05, 0.86], ["N", -1.33, -0.21, 1.58], ["Al", -2.27, -1.43, 0.09], ["Y", 0.74, -0.1, 2.93], ["Al", 0.31, 1.58, -2.84], ["Al", 2.68, -1.72, 0.71], ["Al", 2.78, 1.55, 0.77], ["Al", 0.25, -1.7, -2.79], ["Al", -0.94, 3.18, -0.08], ["N", 1.17, -0.08, -3.21], ["Y", -2.51, 1.45, -1.99], ["N", -3.32, -0.39, -1.1], ["Al", -2.3, 1.51, 2.24], ["Al", -0.8, -3.46, -0.05]], "+3, not settled": [["N", -0.32, 1.64, -0.92], ["N", -0.47, -1.76, -0.8], ["N", 1.8, -0.1, 0.99], ["N", -1.46, -0.26, 1.71], ["Al", -2.27, -1.4, 0.22], ["Y", 0.58, -0.12, 2.91], ["Al", 0.28, 1.57, -2.74], ["Al", 0.22, -1.75, -2.68], ["Al", 2.77, 1.5, 0.9], ["N", 1.14, -0.1, -3.08], ["Al", 2.69, -1.74, 0.85], ["Al", -0.97, 3.17, 0.03], ["Y", -2.54, 1.46, -1.88], ["N", -3.35, -0.38, -0.97], ["Al", -0.85, -3.49, 0.05], ["Y", 3.07, -0.08, -1.9]], "+1, not settled": [["N", -2.12, 0.0, -0.19], ["N", -0.12, 1.59, -1.46], ["N", -0.12, -1.59, -1.46], ["N", 1.13, 1.64, 1.08], ["N", 1.13, -1.65, 1.08], ["Al", 0.78, 0.0, 2.29], ["Al", 1.72, -1.74, -0.84], ["Al", 1.72, 1.74, -0.84], ["Al", -1.85, 1.78, -0.69], ["Al", -1.85, -1.79, -0.68], ["N", 2.5, 0.0, -1.46], ["Y", -0.38, 0.0, -2.94], ["Y", -2.59, -0.01, 2.02], ["Al", 0.09, 3.22, 1.51], ["Al", 0.09, -3.22, 1.51], ["N", -1.55, 3.24, 0.46]], "0, not settled": [["N", -0.6, 1.51, -1.39], ["N", -0.59, -1.52, -1.39], ["N", -0.08, 1.5, 1.61], ["N", -0.08, -1.52, 1.61], ["N", -2.18, -0.01, 0.66], ["Al", -0.86, -0.01, 2.27], ["Al", 1.36, 1.68, -1.13], ["Al", 1.36, -1.69, -1.13], ["N", 2.04, 0.0, -1.81], ["Al", -2.25, 1.64, -0.35], ["Al", -2.24, -1.65, -0.35], ["Y", -0.82, -0.01, -2.97], ["Y", 2.1, 1.6, 1.96], ["Y", 2.1, -1.6, 1.96], ["Al", 3.66, -0.01, -0.43], ["Al", -0.61, 3.26, 1.72]], "-1, not settled": [["N", -0.58, 1.54, -1.33], ["N", -0.58, -1.55, -1.32], ["N", -2.16, -0.01, 0.69], ["N", -0.09, 1.52, 1.68], ["N", -0.09, -1.54, 1.68], ["Al", 1.35, 1.69, -1.09], ["Al", 1.34, -1.7, -1.09], ["Al", -0.82, -0.01, 2.3], ["N", 2.03, -0.01, -1.79], ["Al", -2.23, 1.65, -0.31], ["Al", -2.22, -1.66, -0.31], ["Y", -0.85, -0.01, -2.94], ["Y", 2.09, 1.58, 1.98], ["Y", 2.09, -1.59, 1.98], ["Al", 3.62, -0.01, -0.38], ["Al", -0.62, 3.27, 1.77]]}}}, "notes": {"on all the methods": ["Charges from +4 to −4 were calculated, in a supercell of 72 atoms whose images lie 9.8 Å apart. There, at one mean-value k-point, away from Γ, VASP relaxed 98 defect structures with PBEsol, and then, with r²SCAN, the best at each charge that the defect held. A relaxation stops, often at its first step in the second functional, once it is predicted to gain under 4 meV more in the first or 8 meV in the second (16 after its first step), and that gain is counted. One that runs out of steps may have up to 50 meV left. The size correction (after Kumagai and Oba) uses a static permittivity of 9.7 to 11.6 by axis.", "Only its likeliest places were calculated, so a lower one may have been missed.", "A guest that takes a host atom's site, and leaves that atom between the others, can count as this defect too, but the search often misses such forms. The values aren't compared with those of the two as separate defects, which may cost less.", "Only the nearest neighbours are listed, so longer bonds may be left out.", "Every value leaves out spin–orbit coupling, which in r²SCAN hardly changes the host's gap.", "The host was relaxed with its symmetry kept. On a coarser k-mesh that both codes took, VASP's gap with the supercell's PAW files differs from our DFT code's in HSE06 by −0.021 eV (−0.6%), and in DD-RSH-CAM by −0.032 eV (−0.8%).", "DD-RSH-CAM's share of exact exchange comes from the electronic permittivity in r²SCAN, and wasn't made self-consistent. Fitted to the screening in the random-phase approximation on r²SCAN's bands, its inverse range is 1.39 Å⁻¹.", "The search can miss a lower structure. In the quickest 59 settled defects of a random sample, twelve further random starting structures at each charge that they held lowered the least energy at some Fermi level by over 0.1 eV in 8, in r²SCAN's first supercell, and by up to 1.3 eV (26% of that gap). This record's search had no such random structures.", "To scale any error here, 0.1 eV is 2.7% of this crystal's gap in HSE06. The tests and other runs of ours that the methods' notes cite mostly used earlier builds of the programs."], "on r²SCAN": ["The band edges are HSE06's, by our DFT code, 3.7 eV apart, with the top placed by VASP. Aligned by the mean electrostatic potential, HSE06's valence-band top lies 0.67 eV below r²SCAN's, and its conduction-band bottom 0.05 eV above r²SCAN's, whose gap is 2.99 eV with the supercell's settings. Unless it is said below, a deep level stays put while those edges move, so its depth changes by that edge's shift.", "The defect's levels aren't settled, since at a charge of −2 and −4 a rearrangement reached the far half of the cell. Started from the same rearrangement, the perfect supercell gains nothing that matters in PBEsol, so the rearrangement is the defect's own, and reaches too far for this cell.", "The study goes on without counting those runs of the defect, so none of the numbers below is settled.", "At a charge of +4, it has 4 N at 1.89 to 2.08 Å, and one Al atom has moved 1.9 Å away from it. At a charge of +3, with one unpaired electron and 80% of the atoms' spin on one Ti, it has 4 N at 1.91 to 2.26 Å, and one Al atom has moved 1.9 Å away from it. At a charge of +1, with three unpaired electrons and 70% of the atoms' spin on one Ti, it has 5 N at 2.13 to 2.27 Å and 3 Al at 2.42 to 2.59 Å, and one Al atom has moved 1.0 Å away from it. At a charge of 0, it has 5 N at 2.14 to 2.28 Å and 3 Al at 2.43 Å, and one Al atom has moved 0.8 Å away from it. At a charge of −1, with one unpaired electron and 65% of the atoms' spin on one Ti and one Y, it has 5 N at 2.12 to 2.28 Å and 3 Al at 2.43 Å, and 3 Al atoms have moved 0.5 to 0.7 Å away from it.", "Where the energy is below zero, the defect would form until it had moved the Fermi level. These energies put the crystal 276 meV per atom above its competing phases of other formulas, so it is taken as level with them, which narrows the chemical potentials' range or fixes them.", "At a charge of +4 the defect can capture an electron from the conduction-band bottom, which frees 1.95 eV. Its luminescence isn't settled, since its levels aren't, so these numbers are only for information. The atoms then move, by 2.5 amu^½ Å in mass-weighted distance, and give 0.67 eV to phonons, so the emission peaks at 1.29 eV. Of that relaxation, 0.25 eV is the correction for the cell's size, mostly for the ions' polarisation beyond it. The motion and its forces are only those within the cell. By the forces that set off that motion, the phonons' mean energy is 60 meV, and so the Huang–Rhys factor is 11. That makes the band 0.47 eV wide at half its height in the cold, and 0.52 eV at 300 K. The two states' parabolas cross 0.62 eV up, which is the classical barrier to capture without light. Any error in HSE06's gap passes into these energies.", "At a charge of 0, −2, −3 and −4 at least one starting structure didn't settle, or moved atoms too far out for this cell, and is left out. Where Ti has a partly filled d or f shell, its levels are less sure, since r²SCAN misplaces such a shell.", "These further numbers aren't settled. States at a charge of −2 and −4 aren't counted, since a rearrangement reached the far half of the cell. If they are counted, then by r²SCAN's own states, at +4, +3, +2, +1, 0, −1, −2, −3 and −4, (+1/−4) lies 0.77 eV below the conduction-band bottom, and the uncounted state at a charge of −2 misses being stable by 0.85 eV.", "The chemical potentials rest on energies at 0 K in r²SCAN, by our DFT code, of the elements, the host and any competing phases, each relaxed within its symmetry and searched for lower magnetic states in small cells. Those phases were picked from lists of known and predicted crystals by earlier calculations and learned potentials' estimates, so one may have been missed. Unmeasured cells that seem to be only the host with a little of the guest weren't counted."], "on HSE06": ["The defect's levels aren't settled, since at a charge of −2 and −4 a rearrangement reached the far half of the cell. Started from the same rearrangement, the perfect supercell gains nothing that matters in PBEsol, so the rearrangement is the defect's own, and reaches too far for this cell. The study goes on without counting those runs of the defect, so none of the numbers below is settled.", "Our DFT code then relaxed the perfect cell and 16 of the defect's structures in HSE06, on the same lattice. The perfect cell's atoms moved by up to 0.01 Å, which gained 0.02 eV, and the defect's structures were given the same moves beforehand. The valence-band top and the gap of 3.73 eV are HSE06's by our DFT code for the crystal's own cell, whose atoms were relaxed likewise, but on a k-mesh and with its symmetry kept. That widened the gap by 0.02 eV.", "At each structure's end our DFT code searched for a lower electronic state, with the net spin free. The atoms were held in that search, so it can miss a state that is lower only once they have moved. For the states that count it found none more than 0.03 eV lower.", "It takes more than one electron at once (negative U), and there the charge +2 lies 0.13 eV higher. (+1/−1) lies 3.65 eV above the valence-band top and 0.08 eV below the conduction-band bottom. It takes more than one electron at once (negative U), and there the charge −2 lies 0.50 eV higher.", "At a charge of +3, with one unpaired electron and 74% of the atoms' spin on one Ti, it has 4 N at 1.90 to 2.27 Å, and one Al atom has moved 1.9 Å away from it. At a charge of +1, with three unpaired electrons and 53% of the atoms' spin on one Ti, it has 5 N at 2.12 to 2.25 Å and 3 Al at 2.42 to 2.59 Å, and one Al atom has moved 1.0 Å away from it. At a charge of −1, with one unpaired electron and 59% of the atoms' spin on one Ti and one Y, it has 5 N at 2.10 to 2.27 Å and 3 Al at 2.42 to 2.45 Å, and one Al atom has moved 0.7 Å away from it. At a charge of −3, with one unpaired electron and 67% of the atoms' spin on one Ti, it has 5 N at 2.09 to 2.35 Å and 1 Al at 2.42 Å, and 2 N atoms have moved 1.1 Å off their sites.", "The defect's own relaxation in HSE06 gained 0.04 eV at +4, 0.02 eV at +3, 0.02 eV at +2, 0.02 eV at +1, 0.02 eV at 0, 0.02 eV at −1, 0.02 eV at −2, 0.03 eV at −3 and 0.04 eV at −4.", "At a charge of +4 the defect can capture an electron from the conduction-band bottom, which frees 2.17 eV. Its luminescence isn't settled, since its levels aren't, so these numbers are only for information. The atoms then move, by 2.7 amu^½ Å in mass-weighted distance, and give 0.81 eV to phonons, so the emission peaks at 1.36 eV. Of that relaxation, 0.25 eV is the correction for the cell's size, mostly for the ions' polarisation beyond it. The motion and its forces are only those within the cell. By the forces that set off that motion, the phonons' mean energy is 62 meV, and so the Huang–Rhys factor is 13. That makes the band 0.53 eV wide at half its height in the cold, and 0.58 eV at 300 K. The two states' parabolas cross 0.57 eV up, which is the classical barrier to capture without light. Any error in HSE06's gap passes into these energies.", "At a charge of 0, −2, −3 and −4 at least one starting structure didn't settle, or moved atoms too far out for this cell, and is left out. Where Ti has a partly filled d or f shell, its levels are less sure, since its starting structures and spins come from semilocal functionals, and a hybrid too can misplace such a shell. That near the conduction-band bottom, and at so high a charge, (−1/−3) may not lie in the gap at all, given the error of the correction for the cell's size.", "These further numbers aren't settled. States at a charge of −2 and −4 aren't counted, since a rearrangement reached the far half of the cell before the hybrid's own relaxation. If they are counted, then by HSE06's own states, at +4, +3, +2, +1, 0, −1, −2, −3 and −4, (+1/−4) lies 0.83 eV below the conduction-band bottom, and the uncounted state at a charge of −2 misses being stable by 0.76 eV."], "on DD-RSH-CAM": ["The defect's levels aren't settled, since at a charge of −2 and −4 a rearrangement reached the far half of the cell. Started from the same rearrangement, the perfect supercell gains nothing that matters in PBEsol, so the rearrangement is the defect's own, and reaches too far for this cell. The study goes on without counting those runs of the defect, so none of the numbers below is settled.", "Our DFT code then relaxed the perfect cell and 16 of the defect's structures in DD-RSH-CAM, on the same lattice. The perfect cell's atoms moved by up to 0.01 Å, which gained 0.03 eV, and the defect's structures were given the same moves beforehand. The valence-band top and the gap of 4.26 eV are DD-RSH-CAM's by our DFT code for the crystal's own cell, whose atoms were relaxed likewise, but on a k-mesh and with its symmetry kept. That widened the gap by 0.04 eV. DD-RSH-CAM's share of exact exchange falls from 100% at short range to 20% at long range, which is the inverse of the crystal's electronic permittivity, and is half way between at 0.3 Å.", "At each structure's end our DFT code searched for a lower electronic state, with the net spin free. The atoms were held in that search, so it can miss a state that is lower only once they have moved. For the states that count it found none more than 0.03 eV lower.", "It takes more than one electron at once (negative U), and there the charge +2 lies 0.26 eV higher. (+1/−3) isn't settled: at a charge of 0, a further electron may well be held like the one before it, but this method can't show by how much. Whatever that state's energy, the charges +1 and −1 cross 4.24 eV above the valence-band top and 0.02 eV below the conduction-band bottom, so the donor level is at least that deep. The charge of −3 may not be stable at all, since the state at a charge of 0 may lie lower.", "That puts (+4/+3) 1.95 eV, (+3/+1) 1.00 eV, (+1/0) 0.15 eV and (0/−1) 0.10 eV below HSE06's conduction-band bottom.", "At a charge of +4, it has 4 N at 1.88 to 2.05 Å, and one Al atom has moved 1.9 Å away from it. At a charge of +3, with one unpaired electron and 79% of the atoms' spin on one Ti, it has 4 N at 1.91 to 2.28 Å, and one Al atom has moved 1.9 Å away from it. At a charge of +1, with three unpaired electrons and 55% of the atoms' spin on one Ti, it has 5 N at 2.13 to 2.26 Å and 3 Al at 2.42 to 2.58 Å, and one Al atom has moved 1.0 Å away from it. At a charge of −3, with one unpaired electron and 68% of the atoms' spin on one Ti, it has 5 N at 2.10 to 2.34 Å and 1 Al at 2.41 Å, and 2 N atoms have moved 1.1 Å off their sites.", "The defect's own relaxation in DD-RSH-CAM gained 0.08 eV at +4, 0.05 eV at +3, 0.04 eV at +2, 0.05 eV at +1, 0.04 eV at 0, 0.07 eV at −1, 0.07 eV at −2, 0.05 eV at −3 and 0.08 eV at −4.", "At a charge of +4 the defect can capture an electron from the conduction-band bottom, which frees 2.39 eV. Its luminescence isn't settled, since its levels aren't, so these numbers are only for information. The atoms then move, by 2.8 amu^½ Å in mass-weighted distance, and give 0.93 eV to phonons, so the emission peaks at 1.46 eV. Of that relaxation, 0.23 eV is the correction for the cell's size, mostly for the ions' polarisation beyond it. The motion and its forces are only those within the cell. By the forces that set off that motion, the phonons' mean energy is 66 meV, and so the Huang–Rhys factor is 14. That makes the band 0.58 eV wide at half its height in the cold, and 0.63 eV at 300 K. The two states' parabolas cross 0.58 eV up, which is the classical barrier to capture without light. Any error in DD-RSH-CAM's gap passes into these energies.", "At a charge of 0, −2, −3 and −4 at least one starting structure didn't settle, or moved atoms too far out for this cell, and is left out. Where Ti has a partly filled d or f shell, its levels are less sure, since its starting structures and spins come from semilocal functionals, and a hybrid too can misplace such a shell.", "These further numbers aren't settled. States at a charge of −2 and −4 aren't counted, since a rearrangement reached the far half of the cell before the hybrid's own relaxation. If they are counted, then by DD-RSH-CAM's own states, at +4, +3, +2, +1, 0, −1, −2, −3 and −4, (+1/−4) lies 0.93 eV below the conduction-band bottom, (+1/0) lies 0.14 eV inside the conduction band and the uncounted state at a charge of −2 misses being stable by 0.50 eV."]}, "run_times": ["HSE06 single point, with a search for lower states, in our DFT code, 2 runs (72 to 73 atoms): 175 to 351 s each on 8 vCPUs (AMD EPYC).", "HSE06 relaxation, with a search for lower states, in our DFT code, 17 runs (72 to 73 atoms): 117 to 2,365 s each on 8 vCPUs (AMD EPYC, Intel Xeon).", "HSE06 band edges of the host in our DFT code (8 atoms): 15 s on 16 vCPUs (AMD EPYC).", "HSE06 relaxation of the host's own cell in our DFT code (8 atoms): 34 s on 8 vCPUs (AMD EPYC).", "HSE06 band edges of the host in our DFT code (8 atoms): 35 s on 8 vCPUs (Intel Xeon).", "DD-RSH-CAM single point, with a search for lower states, in our DFT code, 2 runs (72 to 73 atoms): 261 to 1,162 s each on 8 vCPUs (AMD EPYC, Intel Xeon).", "DD-RSH-CAM relaxation, with a search for lower states, in our DFT code, 17 runs (72 to 73 atoms): 179 to 6,395 s each on 8 vCPUs (AMD EPYC, Intel Xeon).", "DD-RSH-CAM band edges of the host in our DFT code (8 atoms): 25 s on 16 vCPUs (AMD EPYC).", "DD-RSH-CAM relaxation of the host's own cell in our DFT code (8 atoms): 42 s on 8 vCPUs (AMD EPYC).", "DD-RSH-CAM band edges of the host in our DFT code (8 atoms): 39 s on 8 vCPUs (AMD EPYC)."]}